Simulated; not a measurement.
{"property": "binding of a point defect to a dislocation", "host": "Si", "host_structure": "diamond-cubic", "dislocation": "perfect 60° dislocation", "burgers_vector": "1/2⟨110⟩, 3.85 Å long", "line": "⟨110⟩", "glide_plane": "{111}", "form": "glide set, with a 5/7 ring and its core atoms paired along the line (rings as seen along the line)", "defect": "As in place of Si", "series": ["Substitutes for Si, and its vacancy, at the perfect 60° dislocation (glide set) in Si, by defect", "As in place of Si at the dislocations of Si, by dislocation", "Substitutional As at the perfect 60° dislocation (glide set) in diamond-cubic elements, by host"], "definition": "The defect's energy in the perfect crystal less that at its best place found at the core, each over the same cell without it, so that a positive value means attraction. The defect is defined by the atoms added and removed, and may take any shape. The main value has the Fermi level at the middle of each method's own gap, and on each side the charge that HSE06 makes stable there, among those found. The cores' own bands keep their filling.", "cell": "A periodic cell of 576 atoms, 15.4 Å long along the line, has two straight dislocations of opposite sign. Each lies 18 Å from the nearest other, and the cell was strained to cancel its mean stress, except along the line. They were begun undissociated, and the cell is too small for widely split partials. One dislocation takes the defect.", "method": "Plane-wave PAW DFT in our DFT code, at 0 K, with no vibrations or spin–orbit coupling. Every run has a cutoff of 330 eV (the middle of its fade, and below the program's default for many elements) and Gaussian smearing of 0.01 eV. r²SCAN relaxed the structures, at its own lattice. The values in HSE06 and a dielectric-dependent r²SCAN hybrid (8.5% exact exchange, which is 1/ε∞ in r²SCAN) are single points on those. Each supercell's energy follows our DFT code's search for lower electronic states, magnetic ones included. The reference is a perfect supercell of 576 atoms with the same length along the line. Forces are under 0.02 eV/Å, at the k-point (¼, ¼, ¼). Charged cells have Kumagai and Oba's correction, with r²SCAN's static permittivity (a mean of 11.7), and the two cells are aligned by the potential at the atoms farthest from the cores. A charge counts only where our own test finds its carriers bound to the defect, and not spread through the cell or along a core. A carrier that only a hybrid's own relaxation would trap is missed.", "search": "At the core the learned potential PET-MAD made 79 relaxations, from unlike sites and from random leaps. At each charge of the main search another learned potential relaxed 59 starts. DFT relaxed 16 structures: the lowest of those and some sites picked for their strain or bonding, and at other charges its own lowest and some with a bond opened. The perfect crystal was searched likewise, with 3 in DFT.", "known_errors": "This kind of calculation missed its small check against measurements. In Si, r²SCAN binds neutral O 44% and neutral B 90% more strongly than measured, and neutral Au 53% more weakly, though measurements average over sites. A weaker check of sites, mostly against images of nitride alloys, passed with 9 of 10: in eight cases in GaN, AlN and diamond (four from one experiment) r²SCAN puts the solute on the observed side of the core, as its size alone would, and in GaN it picks the dislocation that gathers more Al, but not the one that gathers more Mg. Binding energies in other hosts, and the charge levels, are unchecked. In 15 repeats, a cell with 1.8 times the atoms changed r²SCAN's binding by 0.025 eV (3%) on average, and by up to 0.08 eV (20%) for a charged dopant in GaAs. In 5, a longer line changed it by 0.016 eV (1%) on average. In 29 random cases, two searches from different seeds, one twice as wide and neither with exchanges of atoms, gave main values within 0.05 eV in 25. For a vacancy and an interstitial in SiC they differed by 0.6 and 0.7 eV (19 and 66%). In 6 cases the energy at some charge differed by over 0.1 eV, so the other charges and the levels are less sure. On 67 bindings in 14 semiconductors, r²SCAN in VASP differed by 0.024 eV (2%) on average, and at most by 0.18 eV (43%), for Cu in InP. That leaves out five in which VASP ended in another spin state, and those in which it gave no value. In 58 tests of r²SCAN, PBEsol and RPBE on small cells, these settings gave forces within 0.5% of those at 600 eV with the default cores.", "doubts": ["Some of these results are doubtful; see the notes after them."], "charge": {"at_the_core": 1, "in_the_perfect_crystal": 1}, "binding_energy_eV": {"r²SCAN": 0.29, "HSE06": 0.27, "dielectric-dependent r²SCAN hybrid": 0.29}, "agreement": "All find attraction. They span 0.02 eV, or 7% of their mean size.", "by_charge": {"+1": {"r²SCAN at the core": "4 Si at 2.36–2.49 Å, 0.0 μB", "r²SCAN in the perfect crystal": "4 Si at 2.42 Å, 0.0 μB", "binding_eV": {"r²SCAN": 0.29, "HSE06": 0.27}}, "0": {"r²SCAN at the core": "3 Si at 2.32–2.40 Å, 1.0 μB, but not stable while the clean core is neutral, so the core itself may hold these carriers", "r²SCAN in the perfect crystal": "leaves electrons in a band"}, "−1": {"r²SCAN at the core": "3 Si at 2.33–2.41 Å, 0.0 μB, but not stable while the clean core is neutral, so the core itself may hold these carriers", "r²SCAN in the perfect crystal": "leaves electrons in a band"}, "−3": {"r²SCAN at the core": "leaves electrons in a band", "r²SCAN in the perfect crystal": "not calculated"}}, "charge_levels": {"about": "Transitions between the charges that count, in eV above the perfect crystal's valence edge, so with no shallow, hydrogen-like ones. HSE06 has only the charges that r²SCAN makes stable in or near its gap, at the core or in the crystal. The core's are given only within the window in which the clean core stays neutral, as judged by the clean array's bands and by opening a bond to trap two carriers.", "r²SCAN": {"crystal's_gap": 0.77, "in_the_perfect_crystal": "none found", "window": [0.21, 0.34], "at_the_core": "none found", "binding_eV_with_the_Fermi_level_at_the_window's_ends": [0.29, 0.28]}, "HSE06": {"crystal's_gap": 1.15, "in_the_perfect_crystal": "none found", "window": [0.23, 0.73], "at_the_core": "none found", "binding_eV_with_the_Fermi_level_at_the_window's_ends": [0.27, 0.27]}}, "by_place": {"about": "r²SCAN's binding at each unlike place that it relaxed, with the charge +1 there and in the perfect crystal.", "columns": ["x from the core's middle (Å)", "y", "the clean site's volume (% over the crystal's)", "nearest atoms", "binding (eV)"], "rows": [[-0.9, 2.6, -0.3, "4 Si at 2.36–2.49 Å", 0.29], [-1.0, 2.8, -7.7, "4 Si at 2.34–2.40 Å", 0.28], [-0.6, 0.5, 1.1, "4 Si at 2.34–2.54 Å", 0.21], [-2.0, 3.5, -9.1, "4 Si at 2.34–2.39 Å", 0.21], [-0.5, 0.5, 2.6, "4 Si at 2.35–2.52 Å", 0.17], [-9.8, 8.7, 0.2, "4 Si at 2.42–2.43 Å", 0.02, "between the dislocations"], [-0.5, -3.7, 15.1, "4 Si at 2.44–2.65 Å", -0.14], [-0.5, 0.4, 2.6, "3 Si at 2.32–2.39 Å", -0.44]]}, "structures_in_r²SCAN": {"about": "Of the main states. Atoms are given in Å from the guest, with z along the line, and at the core y normal to {111}. The crystal's nearest neighbours are 2.36 Å apart. A Löwdin charge depends on its basis, and suits only a comparison of the two places.", "clean_core": {"period_ang": 7.7, "in_7.70_ang_of_line": {"rings_of_3_4_5_or_7_atoms": {"5": 5, "7": 6}, "atoms_without_their_four_usual_neighbours": {}}, "shortest_and_longest_bonds_ang": {"Si–Si": [2.28, 2.54]}, "least_and_greatest_bond_angle_deg": [91, 138]}, "at_the_core": {"ang_from_the_core's_middle": 2.8, "side": "the extra half-plane's (compressed)", "clean_site's_Voronoi_volume_percent_over_the_crystal's": -0.3, "clean_site's_neighbours": {"Si": 4}, "electron's_potential_energy_at_the_clean_site_over_the_far_atoms'_eV": 0.26, "nearest_atoms": "4 Si at 2.36–2.49 Å", "ang_off_its_site": 0.04, "host_atoms_that_moved_over_0.3_bonds": 0, "Lowdin_charge_e": -0.01, "moment_added_to_the_cell_muB": 0.0, "charge_correction_eV": 0.06, "atoms": ["As 0.00 0.00 0.00", "Si 2.14 0.83 -0.53", "Si -1.15 0.93 1.87", "Si -1.08 0.81 -2.01", "Si 0.42 -2.16 1.15", "Si 3.12 -0.03 1.34", "Si -1.46 -3.29 0.38", "Si 2.69 -2.31 0.91", "Si -3.14 -0.18 -1.88", "Si -3.15 -0.19 1.95", "Si -0.04 0.18 3.74", "Si 2.10 3.13 -0.45", "Si -1.18 3.21 1.74", "Si -1.14 3.13 -2.07", "Si -2.60 -2.48 -1.63", "Si 3.06 -0.04 -2.56", "Si -0.04 0.19 -3.99", "Si 2.11 0.88 3.30", "Si 0.36 -2.07 3.58"]}, "in_the_perfect_crystal": {"nearest_atoms": "4 Si at 2.42 Å", "ang_off_its_site": 0.0, "host_atoms_that_moved_over_0.3_bonds": 0, "Lowdin_charge_e": 0.04, "moment_added_to_the_cell_muB": 0.0, "charge_correction_eV": 0.07, "atoms": ["As 0.00 0.00 0.00", "Si 0.00 2.42 0.00", "Si -2.29 -0.81 0.00", "Si 1.14 -0.81 1.98", "Si 1.14 -0.81 -1.98", "Si 3.35 0.01 -1.92", "Si 1.11 -3.16 -1.92", "Si 1.11 -3.16 1.92", "Si 3.35 0.01 1.92", "Si -3.34 0.01 1.94", "Si -2.22 -3.16 0.00", "Si -3.34 0.01 -1.94", "Si 2.24 3.15 0.00", "Si -1.12 3.15 1.94", "Si -0.01 0.01 -3.86", "Si -1.12 3.15 -1.94", "Si -0.01 0.01 3.86"]}}, "notes_on_the_results": {"doubts": ["In r²SCAN the clean cell would itself take up charge at that Fermi level, so the neutral line isn't the true reference there."]}, "run_times": ["r²SCAN relaxation of the host alone in the dipole's cell, with a search for lower electronic states, in our DFT code (576 atoms): 521 s on 32 vCPUs (Intel Xeon).", "a search of a defect's sites and shapes, with the learned potential PET-MAD, 2 runs (576 atoms): 243 to 247 s each on 16 vCPUs (AMD EPYC, Intel Xeon).", "r²SCAN relaxation of the defect in the dipole's cell, with a search for lower electronic states, in our DFT code, 16 runs (576 atoms): 27 to 62 s each on one H100.", "relaxations with a learned potential, and not DFT, 7 runs (576 atoms): 4 to 18 s each on one shared H100.", "r²SCAN relaxation of the host after the guest has left, in the dipole's cell, with a search for lower electronic states, in our DFT code, 4 runs (576 atoms): 26 to 36 s each on one H100.", "HSE06 single point of the defect in the dipole's cell, with a search for lower electronic states, in our DFT code, 3 runs (576 atoms): 53 to 56 s each on one H100.", "HSE06 single point of the host alone in the dipole's cell, with a search for lower electronic states, in our DFT code (576 atoms): 46 s on one H200.", "r²SCAN relaxation of carriers that the clean core traps, in the dipole's cell, with a search for lower electronic states, in our DFT code, 2 runs (576 atoms): 480 to 506 s each on 32 vCPUs (AMD EPYC).", "dielectric-dependent r²SCAN hybrid single point of the defect in the dipole's cell, with a search for lower electronic states, in our DFT code (576 atoms): 70 s on one H100.", "dielectric-dependent r²SCAN hybrid single point of the host alone in the dipole's cell, with a search for lower electronic states, in our DFT code (576 atoms): 60 s on one H200.", "r²SCAN relaxation of the host alone in the perfect supercell, with a search for lower electronic states, in our DFT code (576 atoms): 321 s on 32 vCPUs (AMD EPYC).", "r²SCAN relaxation of the defect in the perfect supercell, with a search for lower electronic states, in our DFT code, 3 runs (576 atoms): 337 to 852 s each on 32 vCPUs (AMD EPYC).", "HSE06 single point of the defect in the perfect supercell, with a search for lower electronic states, in our DFT code (576 atoms): 52 s on one H200.", "HSE06 single point of the host alone in the perfect supercell, with a search for lower electronic states, in our DFT code (576 atoms): 47 s on one H100.", "dielectric-dependent r²SCAN hybrid single point of the defect in the perfect supercell, with a search for lower electronic states, in our DFT code (576 atoms): 69 s on one H200.", "dielectric-dependent r²SCAN hybrid single point of the host alone in the perfect supercell, with a search for lower electronic states, in our DFT code (576 atoms): 56 s on one H200."]}